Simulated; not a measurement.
{"formula": "NiRuIr2", "space_group": "P4/mmm", "property": "plasma frequency and Fermi velocity", "method": {"name": "r²SCAN", "program": "The DFT code and BoltzTraP2 26.3.1", "known_error": "In our tests on 28 metals, its plasma frequencies missed the measured ones by 13% in the median and were mostly too high, most of all in the magnets Fe and FeSn, at 1.7 and 2.6 times the measured."}, "notes": ["BoltzTraP2 interpolated the bands from 355 irreducible k-points. The sums over the Fermi surface are at 300 K, without spin–orbit coupling. The plasma frequency is Drude's, unscreened. All electrons are taken to have one mean free path λ, which isn't calculated. Correlations that make electrons heavier are left out.", "These are the figures of the magnetic order that is given, and can change much with that order.", "The remaining notes are on the crystal's structure and ground state.", "r²SCAN can give a metal moments that are too large, or that the real one lacks, and can choose the wrong order."], "structure": {"cell": {"a": 2.687, "c": 7.301}, "sites": [["Ni", "1a", 0, 0, 0], ["Ru", "1b", 0, 0, 0.5], ["Ir", "2h", 0.5, 0.5, 0.2432]], "relaxed_in": "r²SCAN", "starting_structure": "a calculated one from the Alexandria database"}, "values": {"plasma_frequency_eV": 7.32, "rms_fermi_velocity_1e5_m_per_s": 4.72, "resistivity_times_mean_free_path_1e-16_ohm_m2": 4.95, "lowest_plasma_frequency_eV": 6.51, "highest_plasma_frequency_eV": 7.7, "resistivity_times_mean_free_path_along_best_axis_1e-16_ohm_m2": 4.45, "resistivity_times_mean_free_path_along_worst_axis_1e-16_ohm_m2": 6.38, "spin_polarisation_of_current_percent": -3}, "ground_state": {"method": "r²SCAN", "program": "dft", "energy_above_hull_meV_per_atom": 40, "magnetic_order": "ferromagnetic"}, "notes_on_the_results": {"notes": ["The plasma frequency is 7.70 eV in the ab plane and 6.51 along c, with a root mean square of 7.32.", "The resistivity times λ is 4.45 × 10⁻¹⁶ Ω m² in the ab plane and 6.38 along c, with a harmonic mean of 4.95.", "The mean plasma frequency is 5.10 eV for the majority spin and 5.25 eV for the minority spin, which add in squares. In these sums the two spins have 0.45 and 0.76 states per eV and atom, with root-mean-square velocities of 5.37 and 4.29 × 10⁵ m/s. With one relaxation time, the current's spin polarisation is 3%, in favour of the minority spin."]}, "run_times": {"this_property": ["r²SCAN single point with band energies (4 atoms, 3,888 k-points, bands at 140 k-points, spin-polarised): 27 s on 4 vCPUs (AMD EPYC).", "r²SCAN single point with band energies, 2 runs (4 atoms, 3,888 k-points, spin-polarised): 22 s (bands at 320 k-points) and 24 s (bands at 355 k-points) on 16 vCPUs (Intel Xeon).", "BoltzTraP2, band interpolation and Boltzmann transport, 2 runs (4 atoms, 18 bands): 24 s (355 irreducible k-points) and 29 s (140 irreducible k-points) on 4 vCPUs (Intel Xeon).", "Together these used 18 vCPU-minutes."]}}